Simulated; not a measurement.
{"formula": "KPb2Cl5", "space_group": "P2_1/c", "property": "orbital make-up of the electronic states", "method": {"name": "r²SCAN+rVV10, with Löwdin's projections of the states", "program": "our DFT code", "known_error": "In our tests on 61 crystals, our DFT code and VASP agreed within 0.05 eV on a centre and 1 point on a share nine times in ten, but another choice of orbitals often changes a share by 10 to 60% of itself, and typically moves a centre by 0.1 eV, or by 0.3 for an early metal's d and 0.7 for a metal's p."}, "notes": ["Our DFT code projects the states on free atoms' orbitals, made orthogonal by Löwdin's method, and our own script averages over energy, so counts and shares are approximate.", "A shell's centre is the mean energy of the middle 80% of its filled states, over all its element's atoms, and its marks are the means around their 10% and 90% points. Its count includes its share of the bonds, so a formally empty shell has one too.", "Energies are from the valence-band top, and states are counted down to −17 eV. A shell may have gaps between its marks, so its centre is a mean and needn't be a level. Weight in a distant band can pull a mark far out, and the centre too.", "The shares of the highest filled and the lowest empty state are means over any states that are degenerate with them. Those within 0.3 eV can differ, since a flatter band nearby can outweigh that state.", "The rest of the states lies in shells that aren't named, such as most elements' outer s, or in no orbital, as between the atoms. Most metals' empty p shells aren't projected on, so their neighbours' counts and shares take in part of that weight.", "These states are calculated without spin–orbit coupling, which would split Pb 6p.", "The remaining notes are on the crystal's structure and ground state.", "Without spin–orbit coupling, the gap in r²SCAN+rVV10 of a halide of Tl or Pb is typically about 10% too narrow.", "With spin–orbit coupling a gap in r²SCAN+rVV10 is usually too narrow, so it needn't be nearer the real one than the gap without."], "caution": "The crystal's structure or ground state is in some doubt; see the notes after the results.", "structure": {"cell": {"a": 8.81, "b": 7.871, "c": 12.41, "beta": 89.99}, "sites": [["K", "4e", 0.0088, 0.0514, 0.3302], ["Pb", "4e", 0.2449, 0.5689, 0.4931], ["Pb", "4e", 0.5066, 0.0122, 0.3248], ["Cl", "4e", 0.0423, 0.1787, 0.0843], ["Cl", "4e", 0.2637, 0.689, 0.7223], ["Cl", "4e", 0.2701, 0.1559, 0.8113], ["Cl", "4e", 0.2747, 0.5386, 0.9988], ["Cl", "4e", 0.4571, 0.167, 0.0978]], "relaxed_in": "r²SCAN+rVV10", "starting_structure": "a measured one from the Crystallography Open Database"}, "values": {"filled_shells": {"K 3p": {"electrons_per_atom": 6.0, "centre_eV": -11.9, "lower_mark_eV": -11.9, "upper_mark_eV": -11.9}, "Pb 6s": {"electrons_per_atom": 2.0, "centre_eV": -5.88, "lower_mark_eV": -7.4, "upper_mark_eV": -0.5}, "Pb 6p": {"electrons_per_atom": 1.2, "centre_eV": null, "lower_mark_eV": null, "upper_mark_eV": -1.7}, "Cl 3p": {"electrons_per_atom": 5.5, "centre_eV": -1.75, "lower_mark_eV": -3.3, "upper_mark_eV": -0.7}}, "shares_within_0.3_eV_of_the_valence_band_top_percent": {"Cl 3p": 79, "Pb 6s": 20, "Pb 6p": 1, "the rest": 1}, "shares_within_0.3_eV_of_the_conduction_band_bottom_percent": {"Pb 6p": 75, "Cl 3p": 10, "the rest": 14}, "shares_of_the_highest_filled_state_percent": {"Cl 3p": 79, "Pb 6s": 20, "Pb 6p": 1, "the rest": 1}, "shares_of_the_lowest_empty_state_percent": {"Pb 6p": 76, "Cl 3p": 8, "Pb 6s": 1, "the rest": 16}}, "ground_state": {"method": "r²SCAN+rVV10", "program": "our DFT code", "energy_above_hull_meV_per_atom": 0, "magnetic_order": "none"}, "notes_on_the_results": {"notes": ["Part of Pb 6p lies far down, among the s bands, which pull its lower mark down to −14.2 eV, and can pull its centre too, which comes out at −4.43 eV, so neither is given as a value.", "The highest energy at which K 3p holds most of the states is −11.80 eV, and the next band begins 4.60 eV above that.", "The remaining notes are on the crystal's structure and ground state.", "The crystal's relaxation moved far from the starting structure.", "The ground state's band edges weren't searched for again with spin–orbit coupling, so its gap with that may be too wide."]}, "run_times": {"this_property": ["Our DFT code, r²SCAN+rVV10 single point with density of states (32 atoms, 36 k-points, 245-point k-mesh for the density of states): 1.8 min on 16 vCPUs (AMD EPYC)."]}}